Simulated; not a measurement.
{"formula": "CrHfF6", "space_group": "I4/mmm", "property": "orbital make-up of the electronic states", "method": {"name": "r²SCAN+U (U = 1 eV on Cr), with Löwdin's projections of the states", "program": "our DFT code", "known_error": "In our tests on eleven compounds of Cr to Ni, VASP's U, which acts on other orbitals than our DFT code's, gave the d states 1 to 9 points more of the valence edge, in one made the lowest empty state another band's, and moved the d states' centre up by up to 0.4 eV and the anion's p down by up to 0.6 in the five where those were compared, while another choice of orbitals often changes a share by 10 to 60% of itself."}, "notes": ["Our DFT code projects the states on free atoms' orbitals, made orthogonal by Löwdin's method, and our own script averages over energy, so counts and shares are approximate.", "A shell's centre is the mean energy of the middle 80% of its filled states, over all its element's atoms, and its marks are the means around their 10% and 90% points. Its count includes its share of the bonds, so a formally empty shell has one too.", "What a shell has below the lowest energy that is counted, as in the 2s bands of N, O and F, is left out, so its count can be short.", "Energies are from the valence-band top, and states are counted down to −12 eV. A shell may have gaps between its marks, so its centre is a mean and needn't be a level. Weight in a distant band can pull a mark far out, and the centre too.", "The U lowers the filled states of the shell that it acts on and raises the empty ones, so these figures depend on its size.", "The shares of the highest filled and the lowest empty state are means over any states that are degenerate with them. Those within 0.3 eV can differ, since a flatter band nearby can outweigh that state.", "The rest of the states lies in shells that aren't named, such as most elements' outer s, or in no orbital, as between the atoms. Most metals' empty p shells aren't projected on, so their neighbours' counts and shares take in part of that weight.", "These states are calculated without spin–orbit coupling, which would split Hf 5d.", "The remaining notes are on the crystal's structure and ground state.", "In our tests on five chlorides and bromides, the gap in r²SCAN with a U was up to 1.5 eV too narrow. We have tested no fluoride, whose gap may be several eV too narrow.", "r²SCAN+U can choose the wrong magnetic order, or give one to a crystal that really has none.", "With a U, an order of the d orbitals can distort a crystal far more than it really does."], "caution": "The crystal's structure or ground state is in some doubt; see the notes after the results.", "values": {"filled_shells": {"Cr 3d": {"electrons_per_atom": 4.2, "centre_eV": -1.81, "lower_mark_eV": -6.9, "upper_mark_eV": -0.1}, "Hf 5d": {"electrons_per_atom": 1.4, "centre_eV": -7.42, "lower_mark_eV": -8.7, "upper_mark_eV": -6.1}, "F 2p": {"electrons_per_atom": 5.6, "centre_eV": -6.51, "lower_mark_eV": -8.1, "upper_mark_eV": -5.4}}, "shares_within_0.3_eV_of_the_valence_band_top_percent": {"Cr 3d": 83, "F 2p": 9, "Hf 5d": 1, "the rest": 7}, "shares_within_0.3_eV_of_the_conduction_band_bottom_percent": {"Cr 3d": 81, "F 2p": 8, "Hf 5d": 2, "the rest": 8}, "shares_of_the_highest_filled_state_percent": {"Cr 3d": 81, "F 2p": 13, "the rest": 6}, "shares_of_the_lowest_empty_state_percent": {"Cr 3d": 82, "F 2p": 5, "Hf 5d": 4, "the rest": 9}}, "structure": {"cell": {"a": 5.682, "c": 8.569}, "sites": [["Cr", "2a", 0, 0, 0], ["Hf", "2b", 0, 0, 0.5], ["F", "4e", 0, 0, 0.2693], ["F", "8h", 0.2495, 0.2495, 0]], "relaxed_in": "r²SCAN+U (U = 1 eV on Cr)", "starting_structure": "a guess, made by putting other elements into another crystal's structure, and relaxing or resizing it with learned potentials"}, "ground_state": {"method": "r²SCAN+U", "program": "our DFT code", "energy_above_hull_meV_per_atom": 34, "magnetic_order": "antiferromagnetic"}, "notes_on_the_results": {"notes": ["The remaining notes are on the crystal's structure and ground state.", "The crystal's relaxation began in space group Fm-3m with 8 atoms in the primitive cell, and didn't keep that symmetry.", "The lowest calculated mixture of competing phases rests on the fitted energy of Cr, with which that metal's compounds are usually off by 0.1 eV for each of its atoms, and seldom by over 0.3. Alloys and other metal-rich compounds of Cr are left out in r²SCAN+U, and one of them might lower the mixture.", "The electrons with a U may settle in several states, and this is the lowest that a search found in this cell."]}, "run_times": {"this_property": ["Our DFT code, r²SCAN+U single point with density of states (16 atoms, 75 k-points, 700-point k-mesh for the density of states, spin-polarised): 44 s on 16 vCPUs (AMD EPYC)."]}}